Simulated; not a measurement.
{"formula": "CaSc3Au4", "space_group": "R-3m", "property": "Mössbauer parameters", "of": {"nucleus": "197Au"}, "method": {"name": "r²SCAN", "program": "dft", "known_error": "Those of linear gold(I) were 11 to 38% too small, and those of square-planar gold(III) up to 1.9 mm/s off, most of all where the measured one is near zero."}, "notes": ["Spin–orbit coupling is left out, which can move the gradients at and beside Au. In our tests it moved some heavy elements' by next to nothing, and Bi's in Bi₂Se₃ by over half.", "The line was fitted to shifts from −1.47 to +2.45 mm/s, so one outside that range may be further off."], "values": {"sites": {"Au1": {"isomer_shift_mm_per_s": null, "quadrupole_splitting_mm_per_s": 0.33, "Vzz_1e21_V_per_m2": 3.13, "asymmetry": 0, "Vzz_axis": "along c (towards a neighbouring Sc)"}, "Au2": {"isomer_shift_mm_per_s": null, "quadrupole_splitting_mm_per_s": -0.51, "Vzz_1e21_V_per_m2": -4.84, "asymmetry": 0, "Vzz_axis": "along c (towards a neighbouring Sc)"}}}, "structure": {"cell": {"a": 4.818, "c": 24.237}, "sites": [["Ca", "3a", 0, 0, 0], ["Sc", "3b", 0, 0, 0.5], ["Sc", "6c", 0, 0, 0.2495], ["Au", "6c", 0, 0, 0.1321], ["Au", "6c", 0, 0, 0.3844]], "relaxed_in": "r²SCAN", "starting_structure": "a calculated one from the Alexandria database"}, "ground_state": {"method": "r²SCAN", "program": "dft", "energy_above_hull_meV_per_atom": 35, "magnetic_order": "none"}, "notes_on_the_results": {"notes": ["The parameters are for atoms at rest. Velocities are for the γ ray of 77.3 keV. The splitting has the sign of eQVzz, for the ground level's tabulated quadrupole moment Q of +547 mb (Stone, IAEA, INDC(NDS)-0833, 2021). A site's number counts its element's sites in the structure's order.", "At Au1 the isomer shift comes out as +5.16 mm/s.", "At Au2 the isomer shift comes out as +6.67 mm/s.", "By Löwdin's projections in the DFT code, Au1's d orbitals hold 9.61 electrons, and dxy + dx²−y² − (dxz + dyz)/2 − dz² is 0.00, with z along the axis of Vzz; Au2's d orbitals hold 9.62 electrons, and dxy + dx²−y² − (dxz + dyz)/2 − dz² is 0.00, with z along the axis of Vzz. These counts move charge from anions to cations, so they compare only between sites with like neighbours, and to about 0.03 electron. A positive imbalance makes Vzz more positive, but uneven p orbitals, which aren't counted, often outweigh it.", "The isomer shift is against a source in Pt, from the density at the nucleus by a straight line that is fitted to the measured shifts of 12 sites. It misses those by nearly a fifth of their range, so the shift isn't given as a value."]}, "run_times": {"this_property": ["r²SCAN single point with electric field gradients (8 atoms, 2,916 k-points): 2.1 min on 4 vCPUs (Intel Xeon).", "r²SCAN single point with electric field gradients on a coarser k-mesh as a check (8 atoms, 1,323 k-points): 72 s on 4 vCPUs (Intel Xeon).", "r²SCAN single point (8 atoms, 500 k-points): 16 s on 4 vCPUs (AMD EPYC).", "Together these used 14 vCPU-minutes."]}}